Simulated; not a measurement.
{"formula": "K2CuGa3Se6", "space_group": "C2/c", "property": "an insulator's band gap by Slater's half-occupation idea, a semilocal stand-in for GW", "method": {"name": "the DFT-1/2 method, starting from the crystal as relaxed in r²SCAN+rVV10", "program": "VASP 6.6.1; Quantum ESPRESSO 7.5 for the free atoms' tabulated potentials", "run_in": "PBEsol-1/2", "in_general": "Ferreira, Marques and Teles's method (2008) adds to PBEsol the change in an atom's potential on losing half an electron, cut off to give the widest gap. It is self-consistent, without spin–orbit coupling. Against Tran and Blaha's measured gaps (2017), ours average 0.3 eV too wide for 32 semiconductors (at worst 1.0), and too narrow for five wide-gap oxides (0.5), seven wide-gap halides (1.0), and copper(I) oxide and halides (0.9). Quantum ESPRESSO's atomic code gives that change in the potential, and VASP the levels. Our own scripts trim the change, add it to the PAW data, choose the shells and radii, and find the band edges.", "caveats": ["The compounds of copper(I) that we compared with measurement have much Cu d at the top too. On average the gaps of three halides and an oxide came out 0.9 eV too narrow, and those of six chalcopyrites with S, Se or Te 0.3 eV.", "Its base functional and its rule for d shells were kept here partly because the alternatives overshot measured gaps further, and this crystal may have been among those compared."]}, "notes": ["In plain PBEsol, the valence top's projection on the atoms' orbitals is 50% Cu d and 43% Se p. Half an electron was taken from each of Cu 3d and Se 4p."], "structure": {"cell": {"a": 10.986, "b": 11.01, "c": 20.649, "beta": 97.7}, "sites": [["K", "8f", 0.0861, 0.1924, 0.0811], ["K", "8f", 0.1706, 0.4331, 0.4187], ["Cu", "8f", 0.2505, 0.3129, 0.2501], ["Ga", "4e", 0, 0.0576, 0.25], ["Ga", "4e", 0, 0.5679, 0.25], ["Ga", "8f", 0.0336, 0.1874, 0.8817], ["Ga", "8f", 0.2173, 0.437, 0.6192], ["Se", "8f", 0.0867, 0.3003, 0.5484], ["Se", "8f", 0.1008, 0.4336, 0.1814], ["Se", "8f", 0.114, 0.0569, 0.6798], ["Se", "8f", 0.1349, 0.1922, 0.3186], ["Se", "8f", 0.1497, 0.3177, 0.82], ["Se", "8f", 0.1887, 0.0741, 0.9518]], "relaxed_in": "r²SCAN+rVV10", "starting_structure": "a measured one from the Crystallography Open Database"}, "values": {"band_gap_in_PBEsol-1/2_in_eV": 2.44, "excess_of_the_least_direct_gap_over_the_band_gap_in_PBEsol-1/2_in_eV": 0}, "notes_on_the_results": {"notes": ["Band gap in PBEsol-1/2, by VASP, on the structure that r²SCAN+rVV10 gave: 2.44 eV, direct, at Γ.", "The radii were scanned on a coarser k-mesh, where plain PBEsol gives a gap of 1.21 eV. Each shell was scanned with the other kept shells corrected. With Cu 3d's potential cut off at 2.13, 2.49 and 2.92 Å, the gap is 2.40, 2.43 and 2.40 eV, against 1.49 without it, so 2.49 Å was taken. With Se 4p's potential cut off at 1.67, 1.95 and 2.29 Å, the gap is 2.31, 2.43 and 2.31 eV, against 1.57 without it, so 1.95 Å was taken.", "With the correction, the projection is 53% Cu d and 42% Se p at the valence top, and 41% Ga s, 23% Se s and 20% Se p at the conduction bottom. The compounds of copper(I) that we compared with measurement have much Cu d at the top too. On average the gaps of three halides and an oxide came out 0.9 eV too narrow, and those of six chalcopyrites with S, Se or Te 0.3 eV.", "Band gap in r²SCAN+rVV10 itself, by our DFT code in the ground state: 1.66 eV, direct, at Γ."]}, "run_times": {"this_calculation": ["VASP, PBEsol-1/2 ground state and band-edge search, with the coarser runs that choose the correction (48 atoms, 9 k-points): 85 min on 60 vCPUs (AMD EPYC)."]}}